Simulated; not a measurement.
{"formula": "TaVPd6", "space_group": "P4/mmm", "property": "Bader charges", "method": {"name": "r²SCAN, with Bader's analysis of the density", "program": "our DFT code", "known_error": "In our tests on over 100 crystals, our DFT code's and VASP's mean charges of an element differed by 0.01 e in the median, and by about 0.3 e at most, in perchlorates, where our DFT code's match a calculation with all the electrons."}, "notes": ["A Bader charge is not an oxidation state: in a salt it's usually smaller, and in an alloy it also counts how the atoms share the space.", "Our own script averages the atoms' charges, and gives any maximum of the density on a bond between two like atoms of a non-metal or metalloid to those atoms.", "Electrons between the atoms, as in an electride, count as an atom's unless the density has a maximum there.", "The values leave out spin–orbit coupling.", "The remaining notes are on the crystal's structure and ground state.", "r²SCAN can give a metal moments that are too large, or that the real one lacks, and can choose the wrong order."], "structure": {"cell": {"a": 5.571, "c": 3.88}, "sites": [["Ta", "1a", 0, 0, 0], ["V", "1c", 0.5, 0.5, 0], ["Pd", "2f", 0, 0.5, 0], ["Pd", "4k", 0.2468, 0.2468, 0.5]], "relaxed_in": "r²SCAN", "starting_structure": "a calculated one from the Alexandria database"}, "values": {"mean_charges_e": {"Ta": 1.62, "V": 1.2, "Pd": -0.47}, "mean_basin_volumes_Å3": {"Ta": 12.8, "V": 10.7, "Pd": 16.1}}, "ground_state": {"method": "r²SCAN", "program": "our DFT code", "energy_above_hull_meV_per_atom": 4, "magnetic_order": "antiferromagnetic"}, "run_times": {"this_property": ["Our DFT code, r²SCAN single point with Bader charges (16 atoms, 512 k-points, spin-polarised): 60 s on 16 vCPUs (Intel Xeon)."]}}